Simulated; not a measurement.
{"formula": "Sb2S3", "space_group": "Pnma", "property": "a dopant's or impurity's charge states, levels and formation energy", "of": {"defect": "Re on Sb's site", "site": ["Sb", "4c", 0.029, 0.25, 0.1735]}, "series": ["Guests on Sb's site in Sb2S3 (Pnma)", "Re on Sb's site in different crystals"], "results": {"r²SCAN+rVV10": {"method": {"name": "r²SCAN+rVV10 supercell at one k-point, searched from several starting structures in PBEsol, corrected for its size, and set against HSE06's band edges", "program": "VASP 6.6.1 for the supercells and the alignment of the band edges, and our DFT code for the host's permittivities, gap in HSE06 and competing phases, with our own scripts for the search, the relaxations and the size correction", "known_error": "As it's run here, against 33 measured levels of 4d and 5d metals on a site (21 in Si or Ge), this method was 0.18 eV off on average, or 14% of the gap (35% at worst), and mostly too high, where guessing mid-gap is 26% off. Any that it didn't find in the gap (5) count as at its edge. That passed our mark. The tests of the method as it's run here weren't blind: the calculation, and our rules for which values count, were refined after results on those cases had been seen, though nothing was fitted to them. Formation energies were checked only for 8 interstitial 3d metals in Si, and were 0.43 eV (16%) from measured ones on average, and mostly too low.", "formation_energies": "They are VASP's, and aren't shifted to our DFT code's, since no repeat in that code gave one. Only one of the host's elements is set by our DFT code's formation energy of the host. VASP's PAW files here are lighter, and on 247 binary compounds such files' formation energies differed from our DFT code's by 2% on average, but by up to 0.6 eV an ion in oxides."}, "values": {"stable_charges": null, "transition_levels": null, "formation_energy_with_fermi_level_at_valence_band_top_eV": null, "formation_energy_with_fermi_level_in_mid_gap_eV": null}}, "HSE06": {"method": {"name": "HSE06 supercell at one k-point, with the atoms relaxed from where r²SCAN+rVV10 left them after a search in PBEsol, and corrected for its size", "program": "Our DFT code, after the semilocal runs in VASP 6.6.1, with our own scripts for the search, the relaxations and the size correction", "known_error": "As it's run here, against 33 measured levels of 4d and 5d metals on a site (21 in Si or Ge), this method was 0.12 eV off on average, or 10% of the gap (32% at worst), and mostly too high, where guessing mid-gap is 26% off. Any that it didn't find in the gap (6) count as at its edge. That passed our mark. The tests of the method as it's run here weren't blind: the calculation, and our rules for which values count, were refined after results on those cases had been seen, though nothing was fitted to them."}, "values": {"stable_charges": null, "transition_levels": null}}, "DD-RSH-CAM": {"method": {"name": "DD-RSH-CAM supercell at one k-point, with the atoms relaxed from where r²SCAN+rVV10 left them after a search in PBEsol, and also from where the other hybrid did, and corrected for its size", "program": "Our DFT code, after the semilocal runs in VASP 6.6.1, with our own scripts for the search, the relaxations and the size correction", "known_error": "As it's run here, against 31 measured levels of 4d and 5d metals on a site (21 in Si or Ge), this method was 0.17 eV off on average, or 13% of the gap (32% at worst), and mostly too high, where guessing mid-gap is 25% off. Any that it didn't find in the gap (6) count as at its edge. That passed our mark. It gave no value for 2 more. The tests of the method as it's run here weren't blind: the calculation, and our rules for which values count, were refined after results on those cases had been seen, though nothing was fitted to them."}, "values": {"stable_charges": null, "transition_levels": null}}}, "explaining_quantities": {"about": "These are for the first supercell, and the charges that came out stable, except those whose energy is only an estimate. Each functional relaxes from the last one's structure, and stops once it's predicted to gain under 8 meV more (16 in r²SCAN, after its first step), so distances may be a few hundredths of an Å off its own minimum, or still the last one's. One k-point can split bonds that should be equal, by as much as 6% for a soft centre in a narrow gap, and so a splitting of that size doesn't show a real distortion. A guest's move off its site may be false too. Orbitals are Kohn–Sham ones at the supercell's one k-point, which misses the band edges, and count from that functional's own valence-band top with no correction for the cell's charge, so they aren't transition levels. The nearest atoms needn't all be bonded.", "host_band_edges_on_r²SCAN+rVV10's_structure_with_the_mean_potentials_aligned": {"r²SCAN+rVV10": {"valence_band_top_eV": 0.0, "conduction_band_bottom_eV": 1.45}, "HSE06": {"valence_band_top_eV": -0.23, "conduction_band_bottom_eV": 1.6}}, "r²SCAN+rVV10": {"moments_and_shares": "within VASP's atomic spheres", "nearest_atoms_of_the_replaced_atom_Å": {"S": [2.53, 2.54, 2.55, 3.11, 3.13, 3.16]}, "by_charge": {"+5": {"is_settled": false, "nearest_atoms_Å": {"S": [2.23, 2.35, 2.36, 2.39, 2.44, 2.6]}, "guest_off_its_site_Å": 0.31, "largest_move_of_a_host_atom_Å": 1.93, "the_cell's_moment_μB": 1, "moment_on_the_guest_μB": 0.76, "highest_filled_orbital": {"eV": -0.04, "percent_on_the_guest": 33}, "lowest_empty_orbital": {"eV": 0.45, "percent_on_the_guest": 42}}, "+4": {"is_settled": false, "nearest_atoms_Å": {"S": [2.33, 2.34, 2.37, 2.38, 2.51, 2.55]}, "guest_off_its_site_Å": 0.31, "largest_move_of_a_host_atom_Å": 1.92, "the_cell's_moment_μB": 2, "moment_on_the_guest_μB": 1.4, "highest_filled_orbital": {"eV": 0.14, "percent_on_the_guest": 35}, "lowest_empty_orbital": {"eV": 0.52, "percent_on_the_guest": 52}}, "+3": {"is_settled": false, "nearest_atoms_Å": {"S": [2.39, 2.42, 2.42, 2.5, 2.5]}, "guest_off_its_site_Å": 0.33, "largest_move_of_a_host_atom_Å": 1.84, "the_cell's_moment_μB": 3, "moment_on_the_guest_μB": 2.13, "highest_filled_orbital": {"eV": 0.31, "percent_on_the_guest": 43}, "lowest_empty_orbital": {"eV": 1.16, "percent_on_the_guest": 60}}, "+1": {"is_settled": false, "nearest_atoms_Å": {"S": [2.25, 2.37, 2.37, 2.47, 2.48], "Sb": [3.67]}, "largest_move_of_a_host_atom_Å": 0.48, "the_cell's_moment_μB": 3, "moment_on_the_guest_μB": 2.07, "highest_filled_orbital": {"eV": 0.21, "percent_on_the_guest": 42}, "lowest_empty_orbital": {"eV": 1.25, "percent_on_the_guest": 62}}, "0": {"is_settled": false, "nearest_atoms_Å": {"S": [2.42, 2.44, 2.44, 2.45, 2.5, 2.5]}, "guest_off_its_site_Å": 0.11, "largest_move_of_a_host_atom_Å": 0.76, "the_cell's_moment_μB": 2, "moment_on_the_guest_μB": 1.57, "highest_filled_orbital": {"eV": 0.78, "percent_on_the_guest": 63}, "lowest_empty_orbital": {"eV": 1.38, "percent_on_the_guest": 63}}, "-1": {"is_settled": false, "nearest_atoms_Å": {"S": [2.39, 2.43, 2.44, 2.46, 2.47, 2.47]}, "guest_off_its_site_Å": 0.12, "largest_move_of_a_host_atom_Å": 0.98, "the_cell's_moment_μB": 3, "moment_on_the_guest_μB": 2.07, "highest_filled_orbital": {"eV": 0.36, "percent_on_the_guest": 19}, "lowest_empty_orbital": {"eV": 1.22, "percent_on_the_guest": 64}}, "-2": {"is_settled": false, "nearest_atoms_Å": {"S": [2.37, 2.43, 2.46, 2.47, 2.47]}, "guest_off_its_site_Å": 0.11, "the_cell's_moment_μB": 2, "moment_on_the_guest_μB": 1.5, "highest_filled_orbital": {"eV": 1.01, "percent_on_the_guest": 63}, "lowest_empty_orbital": {"eV": 1.49, "percent_on_the_guest": 57}}, "-3": {"is_settled": false, "nearest_atoms_Å": {"S": [2.35, 2.39, 2.4, 2.44, 2.46, 2.52]}, "guest_off_its_site_Å": 0.11, "the_cell's_moment_μB": 1, "moment_on_the_guest_μB": 0.92, "highest_filled_orbital": {"eV": 1.24, "percent_on_the_guest": 61}, "lowest_empty_orbital": {"eV": 1.64, "percent_on_the_guest": 50}}}}, "HSE06": {"moments_and_shares": "Hirshfeld's and Voronoi's, in our DFT code", "nearest_atoms_of_the_replaced_atom_Å": {"S": [2.51, 2.53, 2.53, 3.12]}, "by_charge": {"+5": {"is_settled": false, "nearest_atoms_Å": {"S": [2.14, 2.3, 2.33, 2.37, 2.51, 2.64]}, "guest_off_its_site_Å": 0.37, "largest_move_of_a_host_atom_Å": 1.89, "the_cell's_moment_μB": 1, "moment_on_the_guest_μB": 0.74, "highest_filled_orbital": {"eV": -0.12, "percent_on_the_guest": 8}, "lowest_empty_orbital": {"percent_on_the_guest": 26}}, "+3": {"is_settled": false, "nearest_atoms_Å": {"S": [2.38, 2.42, 2.42, 2.47, 2.47]}, "guest_off_its_site_Å": 0.33, "largest_move_of_a_host_atom_Å": 1.86, "the_cell's_moment_μB": 3, "moment_on_the_guest_μB": 2.07, "highest_filled_orbital": {"eV": 0.17, "percent_on_the_guest": 20}, "lowest_empty_orbital": {"percent_on_the_guest": 38}}, "+1": {"is_settled": false, "nearest_atoms_Å": {"S": [2.25, 2.36, 2.36, 2.46, 2.46]}, "guest_off_its_site_Å": 0.47, "the_cell's_moment_μB": 3, "moment_on_the_guest_μB": 2.02, "highest_filled_orbital": {"eV": 0.06, "percent_on_the_guest": 20}, "lowest_empty_orbital": {"percent_on_the_guest": 38}}, "0": {"is_settled": false, "nearest_atoms_Å": {"S": [2.37, 2.44, 2.45, 2.47, 2.47, 2.51]}, "guest_off_its_site_Å": 0.11, "largest_move_of_a_host_atom_Å": 0.78, "the_cell's_moment_μB": 2, "moment_on_the_guest_μB": 1.5, "highest_filled_orbital": {"eV": 0.71, "percent_on_the_guest": 47}, "lowest_empty_orbital": {"eV": 1.93, "percent_on_the_guest": 19}}, "-1": {"is_settled": false, "nearest_atoms_Å": {"S": [2.36, 2.42, 2.44, 2.44, 2.46, 2.47]}, "guest_off_its_site_Å": 0.12, "largest_move_of_a_host_atom_Å": 1.04, "the_cell's_moment_μB": 3, "moment_on_the_guest_μB": 2.02, "highest_filled_orbital": {"percent_on_the_guest": 7}, "lowest_empty_orbital": {"percent_on_the_guest": 42}}, "-2": {"is_settled": false, "nearest_atoms_Å": {"S": [2.37, 2.43, 2.43, 2.45, 2.46, 2.47]}, "guest_off_its_site_Å": 0.11, "largest_move_of_a_host_atom_Å": 0.97, "the_cell's_moment_μB": 2, "moment_on_the_guest_μB": 1.45, "highest_filled_orbital": {"percent_on_the_guest": 45}, "lowest_empty_orbital": {"eV": 2.04, "percent_on_the_guest": 22}}, "-3": {"is_settled": false, "nearest_atoms_Å": {"S": [2.34, 2.39, 2.4, 2.44, 2.46, 2.52]}, "guest_off_its_site_Å": 0.12, "largest_move_of_a_host_atom_Å": 0.97, "the_cell's_moment_μB": 1, "moment_on_the_guest_μB": 0.82, "highest_filled_orbital": {"percent_on_the_guest": 43}, "lowest_empty_orbital": {"eV": 2.14, "percent_on_the_guest": 6}}}}, "DD-RSH-CAM": {"moments_and_shares": "Hirshfeld's and Voronoi's, in our DFT code", "nearest_atoms_of_the_replaced_atom_Å": {"S": [2.51, 2.53, 2.53, 3.12]}, "by_charge": {"+5": {"is_settled": false, "nearest_atoms_Å": {"S": [2.15, 2.3, 2.33, 2.37, 2.52, 2.65]}, "guest_off_its_site_Å": 0.37, "largest_move_of_a_host_atom_Å": 1.9, "the_cell's_moment_μB": 1, "highest_filled_orbital": {"eV": -0.15, "percent_on_the_guest": 3}, "lowest_empty_orbital": {"eV": 0.96, "percent_on_the_guest": 22}}, "+3": {"is_settled": false, "nearest_atoms_Å": {"S": [2.37, 2.4, 2.42, 2.47, 2.48]}, "guest_off_its_site_Å": 0.32, "largest_move_of_a_host_atom_Å": 1.87, "the_cell's_moment_μB": 3, "moment_on_the_guest_μB": 2.12, "highest_filled_orbital": {"eV": 0.09, "percent_on_the_guest": 15}, "lowest_empty_orbital": {"eV": 1.74, "percent_on_the_guest": 34}}, "+1": {"is_settled": false, "nearest_atoms_Å": {"S": [2.25, 2.36, 2.37, 2.46, 2.47]}, "guest_off_its_site_Å": 0.47, "largest_move_of_a_host_atom_Å": 0.48, "the_cell's_moment_μB": 3, "moment_on_the_guest_μB": 2.1, "highest_filled_orbital": {"eV": -0.04, "percent_on_the_guest": 13}, "lowest_empty_orbital": {"eV": 1.78, "percent_on_the_guest": 35}}, "-1": {"is_settled": false, "nearest_atoms_Å": {"S": [2.36, 2.43, 2.44, 2.46, 2.47]}, "guest_off_its_site_Å": 0.11, "largest_move_of_a_host_atom_Å": 1.03, "the_cell's_moment_μB": 3, "moment_on_the_guest_μB": 2.08, "highest_filled_orbital": {"percent_on_the_guest": 4}, "lowest_empty_orbital": {"eV": 1.78, "percent_on_the_guest": 38}}, "-2": {"is_settled": false, "nearest_atoms_Å": {"S": [2.36, 2.43, 2.43, 2.46, 2.46, 2.47]}, "guest_off_its_site_Å": 0.12, "largest_move_of_a_host_atom_Å": 0.97, "the_cell's_moment_μB": 2, "moment_on_the_guest_μB": 1.51, "highest_filled_orbital": {"eV": 0.9, "percent_on_the_guest": 44}, "lowest_empty_orbital": {"eV": 2.05, "percent_on_the_guest": 17}}, "-3": {"is_settled": false, "nearest_atoms_Å": {"S": [2.34, 2.39, 2.44, 2.46, 2.52]}, "guest_off_its_site_Å": 0.11, "largest_move_of_a_host_atom_Å": 0.96, "the_cell's_moment_μB": 1, "moment_on_the_guest_μB": 0.92, "highest_filled_orbital": {"eV": 1.24, "percent_on_the_guest": 42}, "lowest_empty_orbital": {"eV": 2.14, "percent_on_the_guest": 7}}}}}, "structure": {"host": {"relaxed_in": "r²SCAN+rVV10", "relaxed_by": "our DFT code", "cell": {"a": 11.467, "b": 3.841, "c": 11.223}, "sites": [["Sb", "4c", 0.029, 0.25, 0.1735], ["Sb", "4c", 0.3524, 0.25, 0.9652], ["S", "4c", 0.0497, 0.25, 0.6223], ["S", "4c", 0.2047, 0.25, 0.3092], ["S", "4c", 0.3759, 0.25, 0.561]], "starting_structure": "a calculated one from the Materials Project"}, "defect_in_r²SCAN+rVV10": {"supercell_vectors_Å": [[0.0, 0.0, -11.223], [0.0, -11.467, 0.0], [-11.522, 0.0, 0.0]], "the_16_nearest_atoms_from_the_guest_by_charge_Å": {"+5, not settled": [["S", -1.64, 0.69, 1.35], ["S", 0.13, 1.99, -1.24], ["S", 0.18, -2.16, 0.92], ["S", 1.77, 0.73, 1.42], ["S", -1.62, -0.84, -1.62], ["S", 1.8, -0.88, -1.66], ["S", 0.15, -2.15, 2.98], ["Sb", -1.82, 1.28, -3.0], ["Sb", 2.04, 1.26, -2.96], ["Sb", 3.81, -0.22, 0.19], ["Sb", -3.83, -0.18, 0.08], ["Sb", 0.1, 3.46, 2.5], ["Sb", 0.11, -2.18, -3.83], ["S", -3.77, 1.95, -1.21], ["S", 3.94, 1.89, -1.17], ["Sb", -1.87, -0.76, 4.18]], "+4, not settled": [["S", -1.69, 0.79, 1.39], ["S", 0.07, -2.14, 0.94], ["S", 0.06, 2.02, -1.23], ["S", 1.73, 0.75, 1.45], ["S", -1.68, -0.83, -1.66], ["S", 1.74, -0.84, -1.66], ["S", 0.05, -2.12, 3.0], ["Sb", -1.89, 1.3, -2.95], ["Sb", 1.97, 1.3, -2.93], ["Sb", -3.79, -0.18, 0.27], ["Sb", 3.79, -0.18, 0.27], ["Sb", 0.02, 3.49, 2.55], ["Sb", 0.04, -2.12, -3.79], ["S", -3.85, 1.91, -1.17], ["S", 3.91, 1.91, -1.16], ["S", 0.03, 0.19, -4.67]], "+3, not settled": [["S", 0.01, 2.08, -1.19], ["S", -0.01, -2.2, 0.98], ["S", 1.72, 0.76, 1.52], ["S", -1.73, 0.79, 1.49], ["S", 1.72, -0.8, -1.62], ["S", -1.71, -0.8, -1.64], ["S", -0.02, -2.11, 3.04], ["Sb", 1.93, 1.37, -2.86], ["Sb", -1.91, 1.36, -2.9], ["Sb", 3.77, -0.13, 0.33], ["Sb", -3.79, -0.13, 0.32], ["Sb", -0.02, -2.07, -3.78], ["Sb", -0.01, 3.52, 2.56], ["S", 3.88, 1.95, -1.1], ["S", -3.89, 1.94, -1.13], ["S", 0.0, 0.24, -4.63]], "+1, not settled": [["S", 0.0, 1.96, -1.12], ["S", 1.7, 0.52, 1.57], ["S", -1.7, 0.58, 1.55], ["S", 1.68, -0.94, -1.55], ["S", -1.69, -0.93, -1.55], ["Sb", 1.97, 1.22, -2.84], ["Sb", -1.98, 1.23, -2.85], ["Sb", -3.77, -0.32, 0.37], ["Sb", 3.78, -0.33, 0.36], ["S", -0.02, -2.19, 3.22], ["S", -0.04, -3.95, 0.23], ["Sb", -0.01, -2.24, -3.59], ["Sb", -0.03, 3.39, 2.72], ["S", 3.84, 1.8, -1.01], ["S", -3.85, 1.8, -1.02], ["S", -0.01, 0.02, -4.56]], "0, not settled": [["S", 0.01, 2.02, -1.34], ["S", -1.88, 0.98, 1.2], ["S", 1.9, 0.92, 1.24], ["S", -0.05, -1.57, 1.88], ["S", 1.69, -0.83, -1.65], ["S", -1.66, -0.77, -1.7], ["Sb", -3.77, -0.11, -0.11], ["Sb", 1.86, 1.3, -3.03], ["Sb", 3.8, -0.13, -0.04], ["Sb", -1.83, 1.35, -3.1], ["S", 0.02, -3.88, -0.3], ["Sb", -1.85, -0.59, 3.48], ["Sb", 1.92, -0.56, 3.59], ["Sb", 0.04, 3.62, 2.28], ["S", 3.97, 1.92, -1.46], ["S", -3.94, 1.95, -1.5]], "-1, not settled": [["S", 0.03, 2.03, -1.26], ["S", -0.12, -1.74, 1.7], ["S", -1.8, 1.02, 1.3], ["S", -1.68, -0.83, -1.59], ["S", 1.9, 0.93, 1.27], ["S", 1.67, -0.84, -1.61], ["Sb", -1.87, 1.27, -3.01], ["Sb", -3.78, -0.19, 0.08], ["Sb", 1.89, 1.26, -3.03], ["Sb", -1.73, -0.68, 3.33], ["Sb", 3.84, -0.21, -0.06], ["S", 0.0, -3.99, -0.28], ["Sb", 2.29, -0.28, 3.52], ["Sb", -0.01, 3.62, 2.39], ["S", -3.87, 1.96, -1.28], ["S", 3.93, 1.92, -1.32]], "-2, not settled": [["S", 0.05, 2.0, -1.26], ["S", 1.65, -0.79, -1.57], ["S", -1.68, -0.81, -1.56], ["S", -1.82, 0.99, 1.34], ["S", -0.09, -1.71, 1.77], ["S", 1.87, 0.97, 1.28], ["Sb", -1.85, 1.31, -2.97], ["Sb", 3.77, -0.18, -0.07], ["Sb", -3.79, -0.18, 0.14], ["Sb", -1.73, -0.69, 3.36], ["Sb", 1.88, 1.35, -3.07], ["S", 0.02, -3.95, -0.27], ["Sb", 2.29, -0.2, 3.53], ["Sb", 0.0, 3.66, 2.41], ["S", -3.88, 1.96, -1.26], ["S", 3.91, 1.94, -1.33]], "-3, not settled": [["S", 0.02, 1.95, -1.3], ["S", 1.62, -0.8, -1.56], ["S", -1.66, -0.78, -1.56], ["S", 1.86, 0.95, 1.27], ["S", -1.83, 0.97, 1.32], ["S", -0.09, -1.76, 1.8], ["Sb", -3.74, -0.19, 0.07], ["Sb", 3.74, -0.18, -0.08], ["Sb", -1.85, 1.37, -3.04], ["Sb", -1.76, -0.73, 3.34], ["Sb", 1.86, 1.36, -3.09], ["S", -0.01, -3.96, -0.31], ["Sb", 2.3, -0.23, 3.51], ["Sb", -0.01, 3.65, 2.38], ["S", -3.89, 1.95, -1.32], ["S", 3.9, 1.93, -1.36]]}}}, "notes": {"on all the methods": ["Charges from +5 to −4 were calculated, in a supercell of 60 atoms whose images lie 11.2 Å apart. There, at one mean-value k-point, away from Γ, VASP relaxed 103 defect structures with PBEsol, and then, with r²SCAN+rVV10, the best at each charge that the defect held. A relaxation stops, often at its first step in the second functional, once it is predicted to gain under 4 meV more in the first or 8 meV in the second (16 after its first step), and that gain is counted. One that runs out of steps may have up to 50 meV left. The size correction (after Kumagai and Oba) uses a static permittivity of 11 to 126 by axis. Each of two sites of Sb had its own search through the charges. The numbers here are for the site Sb1, on which the defect costs least in PBEsol at a charge of +4.", "The levels on the other site are only for information, and are from r²SCAN+rVV10's energies, counted from HSE06's valence-band top. On Sb2 it costs 0.48 eV less in mid-gap, and has (+4/+3) at 0.18 eV; (+3/+1) at 0.58 eV; (+1/−3) at 1.30 eV; (−3/−4) at 1.58 eV, though that isn't settled. On Sb2 the levels aren't settled, since at a charge of +4 a rearrangement reached the far half of the cell. Started from the same rearrangement, the perfect supercell gains nothing that matters in PBEsol, so the rearrangement is the defect's own, and reaches too far for this cell. So a lower state on another site may have been missed.", "Only the nearest neighbours are listed, so longer bonds may be left out.", "An element's sites are numbered in the order in which the structure lists them.", "Every value leaves out spin–orbit coupling, which in r²SCAN+rVV10 narrows the host's gap by 0.06 eV (4%). It is strong in the 5d shell of Re, so any level or spin that involves that shell is less sure.", "The host was relaxed with its symmetry kept. On a coarser k-mesh that both codes took, VASP's gap with the supercell's PAW files differs from our DFT code's in HSE06 by −0.042 eV (−2.3%), and in DD-RSH-CAM by −0.082 eV (−4.5%). The conduction-band bottom is set by our DFT code's gap, so depths below it from VASP's cells would change by as much against VASP's own.", "DD-RSH-CAM's share of exact exchange comes from the electronic permittivity in r²SCAN, and wasn't made self-consistent. Fitted to the screening in the random-phase approximation on r²SCAN's bands, its inverse range is 1.24 Å⁻¹.", "The search can miss a lower structure. In the quickest 59 settled defects of a random sample, twelve further random starting structures at each charge that they held lowered the least energy at some Fermi level by over 0.1 eV in 8, in r²SCAN's first supercell, and by up to 1.3 eV (26% of that gap). This record's search had no such random structures.", "These energies are the first supercell's alone, at one k-point. ", "To scale any error here, 0.1 eV is 5.5% of this crystal's gap in HSE06. The tests and other runs of ours that the methods' notes cite mostly used earlier builds of the programs."], "on r²SCAN+rVV10": ["The band edges are HSE06's, by our DFT code, 1.8 eV apart, with the top placed by VASP. Aligned by the mean electrostatic potential, HSE06's valence-band top lies 0.23 eV below r²SCAN+rVV10's, and its conduction-band bottom 0.15 eV above r²SCAN+rVV10's, whose gap is 1.45 eV with the supercell's settings. Unless it is said below, a deep level stays put while those edges move, so its depth changes by that edge's shift.", "The defect's levels aren't settled, since at a charge of −4 a rearrangement reached the far half of the cell. Started from the same rearrangement, the perfect supercell gains nothing that matters in PBEsol, so the rearrangement is the defect's own, and reaches too far for this cell.", "The study goes on without counting those runs of the defect, so none of the numbers below is settled. That leaves no calculated state at a charge of −4, though one there may be stable. It may lie far lower, so any formation energy below may be far too high, and any charge beyond those that were calculated is a guess. As the Fermi level rises through the gap, the defect's charge goes from +5 to +4, then +3, then +1, then 0, then −1, then −2, then −3. (+5/+4) lies 0.61 eV above the valence-band top and 1.22 eV below the conduction-band bottom. (+4/+3) lies 0.67 eV above the valence-band top and 1.15 eV below the conduction-band bottom. (+3/+1) lies 0.88 eV above the valence-band top and 0.95 eV below the conduction-band bottom.", "At a charge of +4, with two unpaired electrons and 79% of the atoms' spin on one Re, it has 6 S at 2.33 to 2.55 Å, where Sb had 3 S at 2.54 Å, and lies 0.3 Å off the site, and one S atom has moved 1.9 Å towards the defect's site, and two S have formed a bond of 2.06 Å. At a charge of +3, with three unpaired electrons and 83% of the atoms' spin on one Re, it has 6 S at 2.39 to 2.50 Å, where Sb had 3 S at 2.54 Å, and lies 0.3 Å off the site, and one S atom has moved 1.8 Å towards the defect's site, and two S have formed a bond of 2.05 Å. At a charge of +5, with one unpaired electron and 75% of the atoms' spin on one Re, it has 6 S at 2.23 to 2.60 Å, where Sb had 3 S at 2.54 Å, and lies 0.3 Å off the site, and one S atom has moved 1.9 Å towards the defect's site, and two S have formed a bond of 2.06 Å. At a charge of +1, with three unpaired electrons and 82% of the atoms' spin on one Re, it has 5 S at 2.25 to 2.48 Å, where Sb had 3 S at 2.54 Å, and lies 0.5 Å off the site. At a charge of 0, with two unpaired electrons and 86% of the atoms' spin on one Re, it has 6 S at 2.42 to 2.50 Å, where Sb had 3 S at 2.54 Å, and 3 S atoms have moved 0.7 to 0.8 Å towards the defect's site.", "Its luminescence isn't settled, since with the atoms held the charge of +3 didn't stay on the defect, so these numbers are only for information. The atoms then rearrange, by 16.3 amu^½ Å in mass-weighted distance, and give 0.99 eV to phonons, so the emission peaks at 0.08 eV. Of that relaxation, 0.28 eV is the correction for the cell's size, mostly for the ions' polarisation beyond it. The motion and its forces are only those within the cell. An atom moves by 1.5 Å or more, even to the nearest copy of the final structure. By the forces that set off that motion, the phonons' mean energy is 5 meV, and so the Huang–Rhys factor is 205. That makes the band 0.16 eV wide at half its height in the cold, and 0.53 eV at 300 K. The two states' parabolas cross 0.00 eV up, which is the classical barrier to capture without light. Any error in HSE06's gap passes into these energies. That isn't among the levels above, since the state at a charge of +2 misses being stable by 0.19 eV where it comes nearest. In that state, with two unpaired electrons and 76% of the atoms' spin on one Re, it has 5 S at 2.18 to 2.50 Å, where Sb had 3 S at 2.54 Å, and lies 0.6 Å off the site.", "At a charge of −4 at least one starting structure didn't settle, or moved atoms too far out for this cell, and is left out. Where Re has a partly filled d or f shell, its levels are less sure, since r²SCAN misplaces such a shell. The spin isn't settled, since with one unpaired electron the charge of +3 lies only about 0.13 eV higher than with three. That near the conduction-band bottom, and at so high a charge, (−2/−3) may not lie in the gap at all, given the error of the correction for the cell's size. At a charge of +5 the correction for the cell's size is −1.1 eV. It takes the charge as a point, and hasn't been tested here at so high a charge, so what rests on that state is less sure than usual.", "These further numbers aren't settled. A state at a charge of −4 isn't counted, since a rearrangement reached the far half of the cell. If it is counted, then by r²SCAN+rVV10's own states, at +5, +4, +3, +2, +1, 0, −1, −2, −3 and −4, (−2/−4) lies 0.26 eV below the conduction-band bottom.", "The formation energies count from the elements at 0 K, and not from a real growth, since a compound that limits that is held out so that predictions can be checked on it. So they don't tell how readily the defect forms, and may be below zero."], "on HSE06": ["The defect's levels aren't settled, since at a charge of −4 a rearrangement reached the far half of the cell. Started from the same rearrangement, the perfect supercell gains nothing that matters in PBEsol, so the rearrangement is the defect's own, and reaches too far for this cell. The study goes on without counting those runs of the defect, so none of the numbers below is settled. That leaves no calculated state at a charge of −4, though one there may be stable. It may lie far lower, so any formation energy below may be far too high, and any charge beyond those that were calculated is a guess.", "Our DFT code then relaxed the perfect cell and 14 of the defect's structures in HSE06, on the same lattice but without dispersion forces. The perfect cell's atoms moved by up to 0.03 Å, which gained 0.14 eV, and the defect's structures were given the same moves beforehand. The valence-band top and the gap of 1.84 eV are HSE06's by our DFT code for the crystal's own cell, whose atoms were relaxed likewise, but on a k-mesh and with its symmetry kept. That widened the gap by 0.01 eV.", "At each structure's end our DFT code searched for a lower electronic state, with the net spin free. The atoms were held in that search, so it can miss a state that is lower only once they have moved. At a charge of 0 the state that counts is that search's, with two unpaired electrons, and lies 0.36 eV below the state with four unpaired electrons from which the search began, which is part of its gain on relaxing.", "As the Fermi level rises through the gap, the defect's charge goes from +5 to +3, then +1, then 0, then −1, then −2, then −3. (+5/+3) lies 0.59 eV above the valence-band top and 1.25 eV below the conduction-band bottom. It takes more than one electron at once (negative U), and there the charge +4 lies 0.10 eV higher. (+3/+1) lies 0.94 eV above the valence-band top and 0.90 eV below the conduction-band bottom.", "At a charge of +5, with one unpaired electron and 63% of the atoms' spin on one Re, it has 5 S at 2.14 to 2.51 Å, where Sb had 3 S at 2.50 to 2.53 Å, and lies 0.4 Å off the site, and one S atom has moved 1.9 Å towards the defect's site, and two S have formed a bond of 2.05 Å. At a charge of +3, with three unpaired electrons and 69% of the atoms' spin on one Re, it has 6 S at 2.38 to 2.47 Å, where Sb had 3 S at 2.50 to 2.53 Å, and lies 0.3 Å off the site, and one S atom has moved 1.9 Å towards the defect's site, and two S have formed a bond of 2.05 Å. At a charge of +1, with three unpaired electrons and 67% of the atoms' spin on one Re, it has 5 S at 2.25 to 2.46 Å, where Sb had 3 S at 2.50 to 2.53 Å, and lies 0.5 Å off the site. At a charge of 0, with two unpaired electrons and 74% of the atoms' spin on one Re, it has 6 S at 2.37 to 2.51 Å, where Sb had 3 S at 2.50 to 2.53 Å, and 3 S atoms have moved 0.7 to 0.8 Å towards the defect's site. At a charge of −1, with three unpaired electrons and 67% of the atoms' spin on one Re, it has 6 S at 2.36 to 2.47 Å, where Sb had 3 S at 2.50 to 2.53 Å, and one S atom has moved 1.0 Å towards the defect's site.", "The defect's own relaxation in HSE06 gained 0.29 eV at +5, 0.07 eV at +4, 0.06 eV at +3, 0.04 eV at +2, 0.03 eV at +1, 0.42 eV at 0, 0.06 eV at −1, 0.06 eV at −2 and 0.07 eV at −3.", "At a charge of +5 the defect can capture an electron from the conduction-band bottom, which frees 1.15 eV. Its luminescence isn't settled, since its levels aren't, so these numbers are only for information. The atoms then move, by 8.9 amu^½ Å in mass-weighted distance, and give 0.24 eV to phonons, so the emission peaks at 0.91 eV. Of that relaxation, 0.05 eV is the correction for the cell's size, mostly for the ions' polarisation beyond it. The motion and its forces are only those within the cell. By the forces that set off that motion, the phonons' mean energy is 35 meV, and so the Huang–Rhys factor is 6.8. That makes the band 0.21 eV wide at half its height in the cold, and 0.28 eV at 300 K. The two states' parabolas cross 0.87 eV up, which is the classical barrier to capture without light. Any error in HSE06's gap passes into these energies. This capture is at the level (+5/+4), 0.69 eV above the valence-band top and 1.15 eV below the conduction-band bottom. That isn't among the levels above, since the state at a charge of +4 misses being stable by 0.10 eV where it comes nearest. In that state, with two unpaired electrons and 66% of the atoms' spin on one Re, it has 6 S at 2.32 to 2.53 Å, where Sb had 3 S at 2.50 to 2.53 Å, and lies 0.3 Å off the site, and one S atom has moved 2.0 Å towards the defect's site, and two S have formed a bond of 2.05 Å.", "At a charge of −4 at least one starting structure didn't settle, or moved atoms too far out for this cell, and is left out. Where Re has a partly filled d or f shell, its levels are less sure, since its starting structures and spins come from semilocal functionals, and a hybrid too can misplace such a shell. That near the conduction-band bottom, and at so high a charge, (−2/−3) may not lie in the gap at all, given the error of the correction for the cell's size. At a charge of +5 the correction for the cell's size is −0.5 eV. It takes the charge as a point, and hasn't been tested here at so high a charge, so what rests on that state is less sure than usual.", "These further numbers aren't settled. A state at a charge of −4 isn't counted, since a rearrangement reached the far half of the cell before the hybrid's own relaxation. If it is counted, then by HSE06's own states, at +5, +4, +3, +2, +1, 0, −1, −2, −3 and −4, (−3/−4) lies 0.08 eV below the conduction-band bottom."], "on DD-RSH-CAM": ["The defect's levels aren't settled, since at a charge of −4 a rearrangement reached the far half of the cell. Started from the same rearrangement, the perfect supercell gains nothing that matters in PBEsol, so the rearrangement is the defect's own, and reaches too far for this cell. The study goes on without counting those runs of the defect, so none of the numbers below is settled. That leaves no calculated state at a charge of −4, though one there may be stable. It may lie far lower, so any formation energy below may be far too high, and any charge beyond those that were calculated is a guess.", "Our DFT code then relaxed the perfect cell and 15 of the defect's structures in DD-RSH-CAM, on the same lattice but without dispersion forces. The perfect cell's atoms moved by up to 0.03 Å, which gained 0.10 eV, and the defect's structures were given the same moves beforehand. The valence-band top and the gap of 1.81 eV are DD-RSH-CAM's by our DFT code for the crystal's own cell, whose atoms were relaxed likewise, but on a k-mesh and with its symmetry kept. That widened the gap by 0.01 eV. DD-RSH-CAM's share of exact exchange falls from 100% at short range to 9% at long range, which is the inverse of the crystal's electronic permittivity, and is half way between at 0.4 Å.", "At each structure's end our DFT code searched for a lower electronic state, with the net spin free. The atoms were held in that search, so it can miss a state that is lower only once they have moved. For the states that count it found none more than 0.03 eV lower.", "At a charge of 0 the defect was also relaxed from the structure and spin that it has in HSE06, which gave no clearly lower state that it holds tightly.", "It takes more than one electron at once (negative U), and there the charge +4 lies 0.11 eV higher. (+3/+1) lies 0.93 eV above the valence-band top and 0.88 eV below the conduction-band bottom. It takes more than one electron at once (negative U), and there the charge +2 lies 0.46 eV higher. (+1/−1) lies 1.25 eV above the valence-band top and 0.56 eV below the conduction-band bottom.", "That puts (+5/+4) 1.22 eV, (+4/+3) 1.15 eV, (+3/+1) 0.95 eV, (+1/0) 0.66 eV, (0/−1) 0.55 eV, (−1/−2) 0.49 eV and (−2/−3) 0.24 eV below HSE06's conduction-band bottom.", "At a charge of +5, with one unpaired electron and 65% of the atoms' spin on one Re, it has 5 S at 2.15 to 2.52 Å, where Sb had 3 S at 2.50 to 2.53 Å, and lies 0.4 Å off the site, and one S atom has moved 1.9 Å towards the defect's site, and two S have formed a bond of 2.05 Å. At a charge of +3, with three unpaired electrons and 71% of the atoms' spin on one Re, it has 6 S at 2.37 to 2.48 Å, where Sb had 3 S at 2.50 to 2.53 Å, and lies 0.3 Å off the site, and one S atom has moved 1.9 Å towards the defect's site, and two S have formed a bond of 2.04 Å. At a charge of +1, with three unpaired electrons and 70% of the atoms' spin on one Re, it has 5 S at 2.25 to 2.47 Å, where Sb had 3 S at 2.50 to 2.53 Å, and lies 0.5 Å off the site. At a charge of −1, with three unpaired electrons and 69% of the atoms' spin on one Re, it has 6 S at 2.36 to 2.47 Å, where Sb had 3 S at 2.50 to 2.53 Å, and one S atom has moved 1.0 Å towards the defect's site. At a charge of −2, with two unpaired electrons and 74% of the atoms' spin on one Re, it has 6 S at 2.36 to 2.47 Å, where Sb had 3 S at 2.50 to 2.53 Å, and 2 S atoms have moved 0.7 to 1.0 Å towards the defect's site.", "The defect's own relaxation in DD-RSH-CAM gained 0.26 eV at +5, 0.06 eV at +4, 0.05 eV at +3, 0.04 eV at +2, 0.03 eV at +1, 0.04 eV at 0, 0.04 eV at −1, 0.05 eV at −2 and 0.05 eV at −3.", "At a charge of +5 the defect can capture an electron from the conduction-band bottom, which frees 1.21 eV. Its luminescence isn't settled, since its levels aren't, so these numbers are only for information. The atoms then move, by 9.2 amu^½ Å in mass-weighted distance, and give 0.27 eV to phonons, so the emission peaks at 0.95 eV. Of that relaxation, 0.05 eV is the correction for the cell's size, mostly for the ions' polarisation beyond it. The motion and its forces are only those within the cell. By the forces that set off that motion, the phonons' mean energy is 30 meV, and so the Huang–Rhys factor is 8.9. That makes the band 0.21 eV wide at half its height in the cold, and 0.29 eV at 300 K. The two states' parabolas cross 0.85 eV up, which is the classical barrier to capture without light. Any error in DD-RSH-CAM's gap passes into these energies. This capture is at the level (+5/+4), 0.60 eV above the valence-band top and 1.21 eV below the conduction-band bottom. That isn't among the levels above, since the state at a charge of +4 misses being stable by 0.11 eV where it comes nearest. In that state, with two unpaired electrons and 71% of the atoms' spin on one Re, it has 6 S at 2.33 to 2.52 Å, where Sb had 3 S at 2.50 to 2.53 Å, and lies 0.3 Å off the site, and one S atom has moved 1.9 Å towards the defect's site, and two S have formed a bond of 2.03 Å.", "At a charge of −4 at least one starting structure didn't settle, or moved atoms too far out for this cell, and is left out. Where Re has a partly filled d or f shell, its levels are less sure, since its starting structures and spins come from semilocal functionals, and a hybrid too can misplace such a shell. That near the conduction-band bottom, and at so high a charge, (−2/−3) may not lie in the gap at all, given the error of the correction for the cell's size. At a charge of +5 the correction for the cell's size is −0.5 eV. It takes the charge as a point, and hasn't been tested here at so high a charge, so what rests on that state is less sure than usual.", "These further numbers aren't settled. A state at a charge of −4 isn't counted, since a rearrangement reached the far half of the cell before the hybrid's own relaxation. If it is counted, then by DD-RSH-CAM's own states, at +5, +4, +3, +2, +1, 0, −1, −2, −3 and −4, (−2/−4) lies 0.08 eV below the conduction-band bottom."]}, "run_times": ["HSE06 single point, with a search for lower states, in our DFT code, 2 runs (60 atoms): 154 to 1,120 s each on 8 vCPUs (AMD EPYC, Intel Xeon).", "HSE06 relaxation, with a search for lower states, in our DFT code, 17 runs (60 atoms): 137 to 5,163 s each on 8 vCPUs (AMD EPYC, Intel Xeon).", "HSE06 band edges of the host in our DFT code, 2 runs (20 atoms): 23 to 29 s each on 16 vCPUs (AMD EPYC).", "HSE06 relaxation of the host's own cell in our DFT code (20 atoms): 162 s on 8 vCPUs (Intel Xeon).", "DD-RSH-CAM single point, with a search for lower states, in our DFT code, 2 runs (60 atoms): 320 to 578 s each on 8 vCPUs (AMD EPYC, Intel Xeon).", "DD-RSH-CAM relaxation, with a search for lower states, in our DFT code, 18 runs (60 atoms): 221 to 5,944 s each on 8 vCPUs (AMD EPYC, Intel Xeon).", "DD-RSH-CAM band edges of the host in our DFT code, 2 runs (20 atoms): 34 to 42 s each on 16 vCPUs (AMD EPYC).", "DD-RSH-CAM relaxation of the host's own cell in our DFT code (20 atoms): 129 s on 8 vCPUs (AMD EPYC)."]}